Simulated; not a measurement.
{"formula": "SnGeTe2", "space_group": "R3m", "property": "band gap", "method": {"name": "HSE06, without phonons or spin–orbit coupling, but for the values that name the coupling", "program": "dft"}, "notes": ["HSE06's band edges were sought on its k-mesh, at points where the ground state's bands lie at or near their edges, and where its own levels pointed to a narrower gap. So a place that symmetry doesn't fix is usually taken from those bands, and is only rough.", "The change that spin–orbit coupling makes to the gap is from HSE06 made self-consistent with it.", "In our tests on 16 gaps under 4 eV, HSE06 with the coupling was 0.2 eV narrower than measured on average, and it can be 1 eV narrower in an ionic crystal.", "Coordinates of k are in the reciprocal axes of the conventional cell."], "caution": "Some of these results are doubtful; see the notes after them.", "structure": {"cell": {"a": 4.184, "c": 24.708}, "sites": [["Sn", "3a", 0, 0, 0], ["Ge", "3a", 0, 0, 0.1752], ["Te", "3a", 0, 0, 0.5974], ["Te", "3a", 0, 0, 0.7841]], "relaxed_in": "r²SCAN+rVV10", "starting_structure": "a calculated one from the Alexandria database"}, "values": {"band_gap_eV": 0.28, "gap_type": "indirect", "valence_top_at": "near k = (0.03, 0.03, 0)", "conduction_bottom_at": "near k = (0.41, 0, 0.89)", "least_direct_gap_eV": 1.33, "least_direct_gap_at": "near k = (0.03, 0.03, 0)", "band_gap_with_spin_orbit_eV": 0.0}, "ground_state": {"method": "r²SCAN+rVV10", "program": "dft", "energy_above_hull_meV_per_atom": 63, "band_gap_eV": 0.13, "band_gap_with_spin_orbit_eV": 0.0, "magnetic_order": "none"}, "notes_on_the_results": {"notes": ["With the coupling, any gap is under 0.05 eV.", "The remaining notes are on the crystal's structure and ground state.", "Another structure of this formula, one from Alexandria in space group R-3m, lies 27 meV per atom below the crystal."], "on_the_method": {"known_error": "In our tests on 27 semiconductors to which it gave under 1 eV, HSE06 missed the measured gap by 0.2 eV on average."}}, "run_times": {"this_property": ["HSE06 single point with band energies, 2 runs (4 atoms): 9 s (32 k-points, bands at 2 k-points) and 34 s (196 k-points, bands at 8 k-points) on 16 vCPUs (AMD EPYC).", "HSE06+SOC single point with band energies, 2 runs (4 atoms, bands at 2 k-points): 64 s (32 k-points) and 4.2 min (196 k-points) on 16 vCPUs (AMD EPYC).", "Together these used 97 vCPU-minutes."]}}